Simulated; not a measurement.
{"formula": "C13H14O3S", "space_group": "P-1", "property": "band gap", "method": {"name": "HSE06, without phonons or spin–orbit coupling, but for the values that name the coupling", "program": "dft", "known_error": "In our tests on crystals of molecules or rare-gas atoms, HSE06's gap was 2 to 4.6 eV narrower than our G₀W₀'s and 3.8 narrower than one measured band gap, though 0.3 above one edge of absorption."}, "notes": ["Coordinates of k are in the reciprocal axes of the conventional cell."], "structure": {"cell": {"a": 5.014, "b": 7.822, "c": 14.866, "alpha": 95.84, "beta": 92.88, "gamma": 89.74}, "sites": [["C", "2i", 0.0313, 0.0707, 0.1565], ["C", "2i", 0.0398, 0.8821, 0.7574], ["C", "2i", 0.1191, 0.3041, 0.0573], ["C", "2i", 0.1749, 0.5591, 0.6925], ["C", "2i", 0.2236, 0.1477, 0.1001], ["C", "2i", 0.2419, 0.8284, 0.4065], ["C", "2i", 0.2466, 0.9985, 0.7393], ["C", "2i", 0.2842, 0.1106, 0.8182], ["C", "2i", 0.3469, 0.6847, 0.4611], ["C", "2i", 0.3778, 0.7418, 0.2468], ["C", "2i", 0.4019, 0.0169, 0.6657], ["C", "2i", 0.4087, 0.8526, 0.3274], ["C", "2i", 0.4703, 0.242, 0.8277], ["H", "2i", 0.0357, 0.8009, 0.3821], ["H", "2i", 0.131, 0.4511, 0.6417], ["H", "2i", 0.1942, 0.5794, 0.9804], ["H", "2i", 0.1895, 0.5143, 0.7595], ["H", "2i", 0.2172, 0.6668, 0.5163], ["H", "2i", 0.2355, 0.9496, 0.4503], ["H", "2i", 0.2298, 0.6401, 0.2424], ["H", "2i", 0.2799, 0.0539, 0.0446], ["H", "2i", 0.3634, 0.6173, 0.6786], ["H", "2i", 0.3567, 0.563, 0.4182], ["H", "2i", 0.4062, 0.187, 0.1396], ["H", "2i", 0.3758, 0.9299, 0.6043], ["H", "2i", 0.4515, 0.2868, 0.5098], ["H", "2i", 0.496, 0.3278, 0.8895], ["O", "2i", 0.114, 0.0684, 0.8822], ["O", "2i", 0.142, 0.6845, 0.9499], ["O", "2i", 0.2719, 0.4088, 0.0315], ["S", "2i", 0.0952, 0.287, 0.316]], "relaxed_in": "r²SCAN+rVV10", "starting_structure": "a measured one from the Crystallography Open Database"}, "values": {"band_gap_eV": 4.41, "gap_type": "indirect", "valence_top_at": "zone-boundary point k = (0, 0, 0.5)", "conduction_bottom_at": "zone-boundary point k = (0.5, 0, 0)", "least_direct_gap_eV": 4.45, "least_direct_gap_at": "zone-boundary point k = (0.5, 0, 0)", "band_gap_with_spin_orbit_eV": 4.41}, "ground_state": {"method": "r²SCAN+rVV10", "program": "dft", "energy_above_hull_meV_per_atom": 157, "band_gap_eV": 3.62, "magnetic_order": "none"}, "notes_on_the_results": {"notes": ["Spin–orbit coupling doesn't change the gap in r²SCAN on this structure, and so is taken not to change HSE06's.", "The remaining notes are on the crystal's structure and ground state.", "Its volume ends 6% smaller than in the measured structure from which it began. The calculation leaves out thermal and zero-point expansion."]}, "run_times": {"this_property": ["HSE06 single point with band energies (62 atoms, 12 k-points, bands at 8 k-points): 25 s on 16 vCPUs (AMD EPYC).", "r²SCAN single point, 2 runs (62 atoms): 8 s (18 k-points) and 15 s (72 k-points) on 16 vCPUs.", "r²SCAN single point with band energies, 2 runs (62 atoms, 18 k-points): 10 s (bands at 31 k-points) and 21 s (bands at 70 k-points) on 16 vCPUs (AMD EPYC).", "r²SCAN+SOC single point with band energies (62 atoms, 18 k-points, with a search for the band edges over many further k-points): 53 s on 16 vCPUs (AMD EPYC).", "Together these used 35 vCPU-minutes.", "Of these, the runs added for a study of the band edges with spin–orbit coupling (methods run: r²SCAN, r²SCAN+SOC) used 29 vCPU-minutes.", "A calculation may also rest on runs that weren't added for it."]}}